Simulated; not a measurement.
{"formula": "CdV2(P2O7)2", "space_group": "P-1", "property": "band gap and magnetic moments under pressure", "method": {"name": "r²SCAN+U (U = 1 eV on V), from cells of slightly less and more volume with the shape and atoms relaxed, at 0 K", "program": "dft", "known_error": "In our tests of r²SCAN on nine mostly stiff crystals without moments, the gap's dE/d ln V was on average 1.0 eV from the measured one and its dE/dP 7 meV per GPa, though a soft crystal's error per GPa can be many times that, and those tests say nothing of a magnet's slopes."}, "notes": ["The remaining notes are on the crystal's structure and ground state.", "In our tests on oxides, the gap in r²SCAN with a U missed measured ones by 0.5 eV on average, and was about as often too wide as too narrow.", "r²SCAN+U can choose the wrong magnetic order, or give one to a crystal that really has none."], "caution": "The crystal's structure or ground state is in some doubt; see the notes after the results.", "values": {"gap_slope_with_pressure_meV_per_GPa": -19.1, "gap_slope_with_log_volume_eV": 1.42, "least_direct_gap_slope_with_log_volume_eV": 1.31, "log_moment_slope_with_log_volume": 0.04, "hydrostatic_bulk_modulus_GPa": 74.5}, "structure": {"cell": {"a": 4.794, "b": 7.005, "c": 7.794, "alpha": 89.22, "beta": 87.81, "gamma": 73.06}, "sites": [["Cd", "1a", 0, 0, 0], ["V", "1b", 0, 0, 0.5], ["V", "1e", 0.5, 0.5, 0], ["P", "2i", 0.0323, 0.3847, 0.248], ["P", "2i", 0.3864, 0.2088, 0.7211], ["O", "2i", 0.076, 0.2224, 0.3786], ["O", "2i", 0.105, 0.6681, 0.9149], ["O", "2i", 0.1805, 0.0764, 0.7321], ["O", "2i", 0.1991, 0.4284, 0.6691], ["O", "2i", 0.3093, 0.4405, 0.2082], ["O", "2i", 0.3876, 0.8437, 0.4215], ["O", "2i", 0.492, 0.7768, 0.1011]], "relaxed_in": "r²SCAN+U (U = 1 eV on V)", "starting_structure": "a measured one from the Crystallography Open Database"}, "ground_state": {"method": "r²SCAN+U", "program": "dft", "energy_above_hull_meV_per_atom": 0, "band_gap_eV": 1.4, "magnetic_order": "ferromagnetic", "kind_of_order_is_decided_in_this_method": false}, "notes_on_the_results": {"notes": ["With 2% less and more volume (steps of 0.02 in ln V), and the shape and atoms relaxed, in the same magnetic order, the pressure changes by +1.55 and −1.43 GPa, which is a bulk modulus of 74.5 GPa. Each 1% of volume changes a by 0.38%, b by 0.11% and c by 0.41%, and the angles too.", "The r²SCAN+U gap changes by −31 meV when squeezed and by +26 meV when stretched, so dE/d ln V is 1.42 eV and dE/dP is −19.1 meV per GPa.", "The least direct gap changes by −29 meV when squeezed and by +24 meV when stretched, so its dE/d ln V is 1.31 eV and its dE/dP is −17.6 meV per GPa.", "The integral of the spin density's size, which is 0.20 μB per atom, changes by −0.09% when squeezed and by +0.09% when stretched, so d ln m/d ln V is 0.04. The net moment doesn't change.", "The remaining notes are on the crystal's structure and ground state.", "The magnetic order is undecided, since the lowest states are too close to rank with confidence.", "The gap depends on the order: in r²SCAN+U and on the same k-points, another state, with opposed spins and no net moment, has a gap that is 0.17 eV wider."]}, "run_times": {"this_property": ["r²SCAN+U relaxation in a fixed cell, 11 runs (21 atoms, 168 k-points, spin-polarised): from 76 s (4 steps) to 3.0 min (7 steps) on 16 vCPUs (AMD EPYC), summing to 21 min.", "r²SCAN+U single point with band energies, 3 runs (21 atoms, 168 k-points, spin-polarised): from 40 s (bands at 66 k-points) to 56 s (bands at 68 k-points) on 16 vCPUs (AMD EPYC), summing to 2.3 min.", "Together these used 6.3 vCPU-hours."]}}